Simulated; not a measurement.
{"formula": "BaPt2ZnSn", "space_group": "I-4m2", "property": "orbital make-up of the electronic states", "method": {"name": "r²SCAN, with Löwdin's projections of the states", "program": "our DFT code", "known_error": "In our tests on 61 crystals, our DFT code and VASP agreed within 0.05 eV on a centre and 1 point on a share nine times in ten, but another choice of orbitals often changes a share by 10 to 60% of itself, and typically moves a centre by 0.1 eV, or by 0.3 for an early metal's d and 0.7 for a metal's p."}, "notes": ["Our DFT code projects the states on free atoms' orbitals, made orthogonal by Löwdin's method, and our own script averages over energy, so counts and shares are approximate.", "A shell's centre is the mean energy of the middle 80% of its filled states, over all its element's atoms, and its marks are the means around their 10% and 90% points. Its count includes its share of the bonds, so a formally empty shell has one too.", "In our tests against measurement (in arXiv:1505.05245 and arXiv:2007.11150), r²SCAN put the d states of Zn and Cd 1.6 to 3.2 eV too high.", "Energies are from the Fermi level, and states are counted down to −12 eV, or −17 for Ba 5p, Zn 3d, Sn 5s and Sn 5p. A shell may have gaps between its marks, so its centre is a mean and needn't be a level. Weight in a distant band can pull a mark far out, and the centre too.", "Densities of states are of both spins, and are converged to about 5%, except beside narrow peaks and in dips. Those at the Fermi level are averaged over about 0.1 eV, so beside a steep edge they take in its tail.", "The rest of the states lies in shells that aren't named, such as most elements' outer s, or in no orbital, as between the atoms. Most metals' empty p shells aren't projected on, so their neighbours' counts and shares take in part of that weight.", "The empty d shell of Ba is projected on for the shares, and not for the counts.", "The d shell of Ba is wide enough to take in part of the neighbours' states, so its weight at the Fermi level can be too high.", "These states are calculated without spin–orbit coupling, which would split Ba 5p, Pt 5d and Sn 5p."], "structure": {"cell": {"a": 4.484, "c": 11.306}, "sites": [["Ba", "2a", 0, 0, 0], ["Pt", "4e", 0, 0, 0.3777], ["Zn", "2c", 0, 0.5, 0.25], ["Sn", "2d", 0, 0.5, 0.75]], "relaxed_in": "r²SCAN", "starting_structure": "a calculated one from the Alexandria database"}, "values": {"filled_shells": {"Ba 5p": {"electrons_per_atom": 6.0, "centre_eV": -13.33, "lower_mark_eV": -13.5, "upper_mark_eV": -12.5}, "Pt 5d": {"electrons_per_atom": 9.3, "centre_eV": -3.15, "lower_mark_eV": -4.5, "upper_mark_eV": -1.7}, "Zn 3d": {"electrons_per_atom": 10.0, "centre_eV": -7.3, "lower_mark_eV": -7.4, "upper_mark_eV": -7.0}, "Sn 5s": {"electrons_per_atom": 1.6, "centre_eV": -7.64, "lower_mark_eV": -9.3, "upper_mark_eV": -1.6}, "Sn 5p": {"electrons_per_atom": 3.0, "centre_eV": -3.5, "lower_mark_eV": -6.6, "upper_mark_eV": -0.4}}, "states_at_the_fermi_level_per_eV_per_atom": 0.51, "mean_states_per_eV_per_atom_in_ranges_from_the_fermi_level": {"−1.5 to 0 eV": 0.45, "−0.3 to 0 eV": 0.51, "0 to 0.3 eV": 0.52, "0 to 1.5 eV": 0.46}, "shares_at_the_fermi_level_percent": {"Sn 5p": 28, "Pt 5d": 25, "Ba 5d": 18, "Sn 5s": 3, "the rest": 25}, "states_at_the_fermi_level_per_eV_per_atom_of_its_element": {"Ba 5d": 0.46, "Pt 5d": 0.33, "Zn 3d": 0.006, "Sn 5s": 0.067, "Sn 5p": 0.73}}, "ground_state": {"method": "r²SCAN", "program": "our DFT code", "energy_above_hull_meV_per_atom": 89, "magnetic_order": "none"}, "notes_on_the_results": {"notes": ["Within 1.5 eV of the Fermi level the density of states, per eV and atom and averaged over about 0.1 eV, is highest (0.54) at +0.85 eV. Within 1.5 eV of the Fermi level it is lowest (0.33) at −1.25 eV."]}, "run_times": {"this_property": ["Our DFT code, r²SCAN single point with density of states, 2 runs (5 atoms, 9×9×9 k-mesh, 16×16×16 k-mesh for the density of states): 47 to 54 s each on 4 vCPUs (AMD EPYC).", "Of these, the runs added for the analysis of the shells (methods run: r²SCAN) used 3.6 vCPU-minutes.", "Of these, the runs added for the analysis of the Fermi level (methods run: r²SCAN) used 3.1 vCPU-minutes.", "A calculation may also rest on runs that weren't added for it."]}}